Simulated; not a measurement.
{"formula": "Na2HgTe2", "space_group": "Ibam", "property": "band gap", "method": {"name": "HSE06, without phonons or spin–orbit coupling, but for the values that name the coupling", "program": "dft", "known_error": "In our tests on 150 semiconductors to which it gave 1 to 4 eV, HSE06 missed the measured gap by 0.3 eV on average, and was up to about 1 eV too narrow in ionic ones."}, "notes": ["The change that spin–orbit coupling makes to the gap is from HSE06 made self-consistent with it.", "In our tests on 16 gaps under 4 eV, HSE06 with the coupling was 0.2 eV narrower than measured on average, and it can be 1 eV narrower in an ionic crystal.", "Coordinates of k are in the reciprocal axes of the conventional cell."], "structure": {"cell": {"a": 7.252, "b": 12.489, "c": 6.73}, "sites": [["Na", "8j", 0.1668, 0.3748, 0], ["Hg", "4a", 0, 0, 0.25], ["Te", "8j", 0.2339, 0.1293, 0]], "relaxed_in": "r²SCAN+rVV10", "starting_structure": "a calculated one from the Alexandria database"}, "values": {"band_gap_eV": 1.26, "gap_type": "indirect", "valence_top_at": "Γ", "conduction_bottom_at": "zone-boundary point k = (0, 1, 0)", "least_direct_gap_eV": 1.7, "least_direct_gap_at": "Γ", "band_gap_with_spin_orbit_eV": 1.04, "least_direct_gap_with_spin_orbit_eV": 1.47}, "ground_state": {"method": "r²SCAN+rVV10", "program": "dft", "energy_above_hull_meV_per_atom": 16, "band_gap_eV": 0.82, "band_gap_with_spin_orbit_eV": 0.63, "magnetic_order": "none"}, "run_times": {"this_property": ["HSE06 single point with band energies (10 atoms, 4×4×4 k-mesh, bands at 1 k-point): 29 s on 16 vCPUs (Intel Xeon).", "HSE06 single point (10 atoms, 16 k-points): 21 s on 16 vCPUs (Intel Xeon).", "HSE06+SOC single point (10 atoms, 16 k-points): 68 s on 16 vCPUs (Intel Xeon).", "Together these used 31 vCPU-minutes."]}}